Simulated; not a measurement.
{"formula": "Cs2Pu2HfSe6", "space_group": "C2/m", "property": "refractive index and optical absorption", "method": {"name": "r²SCAN+rVV10 by independent particles, moved to HSE06's gap, without excitons, local fields, phonons or spin–orbit coupling", "program": "dft", "known_error": "We have no test on magnets, and in our tests on 54 other crystals with direct gaps over 1.2 eV, it missed the refractive index measured below the gap by 3% on average."}, "notes": ["Spin–orbit coupling, which is left out, splits a partly filled f shell, and may change the gap and this spectrum markedly.", "The onsets share the error of HSE06's gap. We have no test on such magnets, and in our tests on four magnetic dioxides of actinides HSE06 missed the measured gap by 0.3 eV on average.", "The remaining notes are on the crystal's structure and ground state.", "A partly filled 5f shell has several states in r²SCAN, and a calculation can end in one that is up to 0.1 eV per atom above the lowest, with another gap and another ranking of the magnetic orders.", "r²SCAN puts the filled 5f levels of plutonium too high and the empty ones too low, so the real gap may be much wider than r²SCAN's.", "r²SCAN+rVV10 can choose the wrong magnetic order, or give one to a crystal that really has none."], "caution": "Some of these results are doubtful; see the notes after them.", "structure": {"cell": {"a": 7.23, "b": 12.313, "c": 8.783, "beta": 106.5}, "sites": [["Cs", "4g", 0, 0.172, 0], ["Pu", "4h", 0, 0.333, 0.5], ["Hf", "2c", 0, 0, 0.5], ["Se", "4i", 0.2458, 0, 0.3189], ["Se", "8j", 0.2198, 0.1544, 0.6832]], "relaxed_in": "r²SCAN+rVV10", "starting_structure": "a calculated one from the Alexandria database"}, "values": {"refractive_index_at_long_wavelengths": 2.29, "electronic_permittivity": 5.23, "refractive_index_at_589_nm": 2.48, "refractive_index_at_589_nm_by_polarisation": {"nearly perpendicular to the ab plane": 2.19, "at 4° from a": 2.58, "along b": 2.65}, "birefringence_at_long_wavelengths": 0.269, "birefringence_at_589_nm": 0.453, "abbe_number": null, "onset_of_direct_absorption_at_1_per_μm_eV": 2.41, "onset_above_band_gap_eV": 0.81, "onset_of_direct_absorption_at_10_per_μm_eV": 2.64, "direct_absorption_at_589_nm_per_μm": 0, "efficiency_of_an_ideal_solar_cell_0.5_μm_thick_by_direct_absorption_percent": 9.3}, "ground_state": {"method": "r²SCAN+rVV10", "program": "dft", "energy_above_hull_meV_per_atom": 10, "magnetic_order": "ferromagnetic", "kind_of_order_is_decided_in_this_method": false}, "notes_on_the_results": {"notes": ["Every transition is moved up by 1.57 eV, which makes the least direct gap 2.15 eV, as in HSE06. The band gap in HSE06 is 1.60 eV, and without phonons nothing is absorbed between the two.", "The transition across r²SCAN+rVV10's least direct gap, at Γ, is forbidden or nearly so: its Kane energy 2|p|²/m is under 0.01 eV. The first transition at that point whose mean Kane energy is 1 eV or more lies 1.18 eV higher.", "Some polarisation reaches 1 per μm at 2.40 eV, and at 2.84 eV all of them do, a spread of 0.43 eV. The first polarisation lies along b and the last at 8° from c, 90° apart.", "Up to 9 eV, the mean ε₂, smoothed by 0.1 eV, has peaks of 3.2 at 3.5 eV, 6.9 at 4.8 eV and 4.7 at 5.9 eV.", "The mean index rises by 0.2494 from 656 to 486 nm, for an Abbe number of 5.9, which doesn't count, since the crystal absorbs at or near those wavelengths.", "Sunlight (AM1.5G) offers 25.6 mA/cm² above the band gap of 1.60 eV, of which a film 500 nm thick on a mirror, with no reflection at its front, absorbs 8.0 by direct transitions. With only the radiative loss of a perfect absorber with that gap, a film's efficiency would be 9.3%. With so indirect a gap a real film also absorbs with a phonon's help, as silicon does, and could be far more efficient. That is as uncertain as the absorption near the edge.", "The shift exceeds the gap that it corrects, so the strength of the absorption near the edge is uncertain. Where that absorption is strong, the index is uncertain too, even at long wavelengths. In a magnet one shift for all transitions is crude, and those within an ion's own shell, which colour many such crystals, are missing. With Pu, spin–orbit coupling could lower the edge by anything from almost nothing to about 1.2 eV, and no value from this spectrum is corrected for that. If p, d or f levels of Pu form a band edge, spin–orbit coupling mixes them, which can brighten a weak or forbidden transition, though not one that parity forbids, and can shrink the spread between polarisations. r²SCAN+rVV10 misplaces the f levels of Pu, so the transitions from or to them are unreliable.", "The remaining notes are on the crystal's structure and ground state.", "The ground state's moments on plutonium are the spins alone, without the orbital moments that spin–orbit coupling brings. The real moments on plutonium, and their order, may be quite different, or they may vanish.", "The magnetic order is undecided, since the lowest states are too close to rank with confidence.", "The gap depends on the order: in r²SCAN+rVV10 and on the same k-points, another state, with opposed spins and no net moment, has a gap that is 0.33 eV wider."]}, "run_times": {"this_property": ["HSE06 single point with band energies, 2 runs (11 atoms, 3×3×3 k-mesh, bands at 5 k-points, spin-polarised): 8.3 to 8.4 min each on 16 vCPUs (Intel Xeon).", "PBEsol+U single point, 2 runs (11 atoms, 8 k-points, spin-polarised): 16 to 42 s each on 4 vCPUs (Intel Xeon).", "PBEsol+U search for the lowest filling of the orbitals (11 atoms, 8 k-points, spin-polarised, light settings): 1.8 min on 4 vCPUs (Intel Xeon).", "r²SCAN+rVV10 single point with independent-particle optics, 2 runs (11 atoms, 144 k-points, spin-polarised): 2.2 min (1 k-point for the optics, 48 empty bands) and 23 min (94 empty bands, k·p interpolation between the k-points) on 16 vCPUs (Intel Xeon).", "Together these used 11 vCPU-hours."]}}